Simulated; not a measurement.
{"property": "capture of carriers at a defect's level", "host": "α-quartz SiO₂", "formula": "SiO2", "space_group": "P3_221", "defect": "C on a site of Si next to a vacancy of O", "symbol": "C_Si–v_O", "level": "(+1/0)", "method": "Every value is calculated by DFT, and not measured, in our plane-wave PAW DFT code. Each is under its method's name: the screened hybrid HSE06; DD-r²SCAN, which is r²SCAN with a share of 1/ε∞ = 0.417 of unscreened exact exchange; the middle-range hybrid HISS; or plain r²SCAN, whose gap is too narrow. The cell has 144 sites, on r²SCAN's lattice, with one mean-value k-point and smooth cutoffs centred on 510 eV (HSE06 and HISS) and 540 eV (DD-r²SCAN and r²SCAN). Each charge's start came from a search of many sites, shapes and spins in r²SCAN and HSE06, on an earlier build. HSE06 relaxed those starts. To find two states that a downhill path joins, one charge's structure is then given the other charge and relaxed. Each method relaxed both states at those spins, and followed each along the line through the minima, with closed shells kept unpolarised. Lower electronic states were searched for at both minima's structures, and not at the other points. The points take a looser SCF tolerance than the default, which moved a test's energy by under 0.2 meV. Where the carrier leaves its orbital on the defect, the difference of the two curves is extended as a straight line. Levels have Kumagai and Oba's correction (Phys. Rev. B 89, 195205), and count from that method's own band edges. The ions beyond the cell are added, as a second vibration that a point charge displaces, to the relaxation energies, Huang–Rhys factors, light, barriers and cross-sections. Cross-sections follow Alkauskas, Yan and Van de Walle (Phys. Rev. B 90, 075202), on each method's anharmonic curves. All take HSE06's electron–phonon coupling with the bands within 26 meV of the edge, uncorrected for the cell's charge, and a point charge's Sommerfeld factor at HSE06's harmonic mean mass. That analysis is by our own code. There is no spin–orbit coupling, dispersion term, vibrational entropy or narrowing of the gap by vibrations.", "lab_check": {"result": "This kind missed most of the marks that were set before it was compared with measurements. Only its levels passed. The figures are HSE06's, mostly for Si, Ge and GaN, and no gate oxide or silicon nitride was checked.", "levels": "Passed in HSE06 and DD-r²SCAN, and missed in the other two. 55 of 57 were found, and missed by 0.13 eV on average (10% of the gap), and by up to 0.67. DD-r²SCAN's missed by 0.13, HISS's by 0.18 and r²SCAN's by 0.28. Differences within a host missed by 0.14 eV, which is 90% of their mean size, though those over 0.2 eV had the right sign in 93% of pairs. The only three in oxides (Ga₂O₃ and ZnO) were all about 0.4 eV too shallow (34 to 71% of their depth). HSE06's gaps of GaN and AlN are 8% too narrow, and the other hybrids' 5 to 16% too wide. Oxides' gaps may be further off.", "relaxation_energies": "Missed. 20 were too large by 0.17 eV on average (53% of the measured mean), as an offset and not a factor, and the other hybrids' were larger still. In GaN about 0.07 eV of that comes from how the measured ones are defined. Changes within a host were good to 28%, and those over 0.1 eV had the right sign in 96% of pairs. Ten phonon energies were 37% too low, largely as they leave out the ions beyond the cell.", "light": "Missed. All 16 energies were too low, by 0.45 eV on average (17%; DD-r²SCAN's missed by 12% and HISS's by 11%) and by up to 1.3 in ZnO, though changes over 0.2 eV within a host all had the right sign. Ten widths in GaN were within 11% on average, but their order was unreliable.", "cross_sections": "Missed badly. 30 of 44 got a value. The 16 that release under three times their relaxation energy were off by a median factor of 10, and by up to 10⁵. The other 14 were off by a median factor of about 6,000, and by up to 10¹⁰ or more, nearly all too low, as were all 7 at attractive centres.", "barriers": "Missed. The cross-sections' own had a value for only 11, which missed by 0.02 eV on average, or as much as their size. Of the 16 classical barriers on the curves, 8 were under 0.1 eV, and the rest were 0.12 to 2.3 eV. So a high barrier or a small cross-section here doesn't show that the real capture is slow."}, "known_error": "A random sample, of 69 levels of 25 defects, was repeated in HSE06 in a cell about twice as large, at one k-point. In gaps over 2 eV the levels moved by 0.3% of the gap on average, the relaxation energies by 1.5% of their mean and the barriers by 5% of theirs. In narrower gaps those were 1.3%, 7% and 27%, the last mostly in a few cases. Cross-sections typically moved under twofold, but at worst by over 10⁵ (in Ge). By the later, fuller set of those repeats, about one in nine distances between the minima, and one in seven Huang–Rhys factors, moved by 10% or more. Searching 26 crossings in all coordinates changed their barriers by about 20% of their mean, and lowered 5 by over 0.1 eV. In a small cell, VASP's HSE06 repeated 172 sums of the two relaxation energies to 0.3% of their mean in the wider gaps, and to 0.5% in the narrower. In one more it ended in another electronic state, and was 55% higher. A barrier that rests on an extended curve is rough. Searching 61 defects again, with three times the random moves, found a lower state at 7 of their 183 stable charges (4%).", "definitions": "Q is the mass-weighted distance along the straight line from the higher charge's minimum (x = 0) to the lower's (x = 1). A charge's relaxation energy is its energy at the other's structure above its own minimum. Its phonon energy is from the cell's curvature along Q about that minimum, and its Huang–Rhys factor counts the phonons in its relaxation. A barrier on the curves is the least classical energy at which the two states meet, with the carrier at its band's edge. Tunnelling or a crossing off the line can make a real activation energy far lower, and a repulsive centre's field adds to it. Marcus's is (released − λ)²/4λ, for the mean relaxation energy λ, where the two are within twofold. A capture is inverted if it releases more than the final charge's relaxation energy. Light's energies are vertical ones, between the level and that band's edge. They're given where they lie in the gap and both charges keep the carrier on the defect, and don't show that it glows. A width is at half height, for a Gaussian. It takes one vibration along the line for all those in the cell, and so is narrower than they would give wherever soft and stiff ones both take part. A cross-section is for direct capture by many phonons alone, into one final structure, and is the coefficient over √(3kT/m), with the density-of-states mass. It leaves out capture through excited or hydrogen-like states, other vibrations, Auger capture and light, so a real one can be far larger. The carrier is taken to be in its band, though many oxides trap holes by themselves. A host's atom between the sites, with an empty site beside it, has sometimes just swung aside by about 1 Å, with its bonds whole. A small v is a vacancy.", "notes_with_values_in_HSE06_unless_they_name_another_method": ["Some of these results are doubtful; see the notes after them."], "band_gap_eV": {"HSE06": 7.82, "DD-r²SCAN": 10.58, "HISS": 8.97, "r²SCAN": 6.61}, "level_above_valence_band_eV": {"HSE06": 3.36, "DD-r²SCAN": 5.23, "HISS": 4.02, "r²SCAN": 2.57}, "distance_between_the_minima_u½Å": {"HSE06": 10.58, "DD-r²SCAN": 11.25, "HISS": 11.01, "r²SCAN": 10.46}, "longest_move_of_an_atom_Å": {"HSE06": 1.14, "DD-r²SCAN": 1.15, "HISS": 1.15, "r²SCAN": 1.16}, "part_of_each_relaxation_energy_from_ions_beyond_the_cell_eV": 0.33, "states": [{"charge": 1, "net_spin_μB": 1, "structure_in_HSE06": "One C lies 0.62 Å from a 4-fold site of Si, with 3 O at 1.27 to 1.28 Å. A 2-fold site of O is empty, 2.23 Å from the C.", "relaxation_is_a_rough_one_from_an_extended_curve_in": "r²SCAN", "relaxation_energy_eV": {"HSE06": 3.39, "DD-r²SCAN": 3.98, "HISS": 3.75, "r²SCAN": 3.09}, "phonon_energy_meV": {"HSE06": 21, "DD-r²SCAN": 21, "HISS": 21, "r²SCAN": 21}, "Huang_Rhys_factor": {"HSE06": 150.0, "DD-r²SCAN": 170.0, "HISS": 160.0, "r²SCAN": 130.0}}, {"charge": 0, "net_spin_μB": 0, "structure_in_HSE06": "One C lies 0.55 Å from a 4-fold site of Si, with 3 O at 1.38 to 1.41 Å and 1 Si at 2.10 Å. A 2-fold site of O is empty, 1.12 Å from the C.", "relaxation_energy_eV": {"HSE06": 2.93, "DD-r²SCAN": 3.07, "HISS": 3.21, "r²SCAN": 2.8}, "phonon_energy_meV": {"HSE06": 35, "DD-r²SCAN": 35, "HISS": 36, "r²SCAN": 34}, "Huang_Rhys_factor": {"HSE06": 77.0, "DD-r²SCAN": 80.0, "HISS": 82.0, "r²SCAN": 75.0}}], "electron_capture": {"reaction": "C_Si–v_O(+1) + e⁻ → C_Si–v_O(0)", "centre": "attractive", "energy_released_eV": {"HSE06": 4.47, "DD-r²SCAN": 5.35, "HISS": 4.96, "r²SCAN": 4.04}, "barrier_on_the_curves_eV": {"HSE06": "not found, as the level stops moving", "DD-r²SCAN": "not found, as the level stops moving", "HISS": "not found, as the level stops moving", "r²SCAN": "not found, as the level stops moving"}, "Marcus's_barrier_eV": {"HSE06": 0.14, "DD-r²SCAN": 0.24, "HISS": 0.16, "r²SCAN": 0.1}, "emitted_light_eV": {"HSE06": 1.54, "DD-r²SCAN": 2.29, "HISS": 1.75, "r²SCAN": 1.24}, "its_width_at_0_K_eV": {"HSE06": 0.5, "HISS": 0.5, "r²SCAN": 0.51}, "absorbed_light_that_frees_the_carrier_eV": {"DD-r²SCAN": 9.33, "HISS": 8.71}, "no_cross_section": "The curves give none."}, "hole_capture": {"reaction": "C_Si–v_O(0) + h⁺ → C_Si–v_O(+1)", "centre": "neutral", "energy_released_eV": {"HSE06": 3.36, "DD-r²SCAN": 5.23, "HISS": 4.02, "r²SCAN": 2.57}, "barrier_rests_on_an_extended_curve_in": "HISS and r²SCAN", "barrier_on_the_curves_eV": {"HSE06": 0.0, "HISS": 0.01, "r²SCAN": 0.07}, "Marcus's_barrier_eV": {"HSE06": 0.0, "DD-r²SCAN": 0.21, "HISS": 0.02, "r²SCAN": 0.01}, "emitted_light_eV": {"DD-r²SCAN": 1.25, "HISS": 0.26}, "its_width_at_0_K_eV": {"DD-r²SCAN": 0.63}, "absorbed_light_that_frees_the_carrier_eV": {"HSE06": 6.28, "DD-r²SCAN": 8.29, "HISS": 7.22, "r²SCAN": 5.37}, "doubts_on_the_cross_section": "The coupling along the line is very weak, as it is where symmetry forbids it, so other vibrations, or a band just past the edge, may carry the capture.", "direct_multiphonon_cross_section_at_300_K_cm²": {"HSE06": 4.4e-15, "DD-r²SCAN": 4.8e-18, "HISS": 2.8e-15, "r²SCAN": 6.3e-16}, "its_range_among_the_hybrids_in_decades": 3.0, "in_HSE06": {"coupling_eV_per_u½Å": 0.003, "coupling_taken_at": "C_Si–v_O(+1)", "Sommerfeld_factor_at_300_K": 1.0, "coefficient_at_300_K_cm³_per_s": 2.5e-08, "cross_section_cm²": {"150 K": 6.9e-15, "450 K": 3.2e-15}, "its_activation_energy_near_300_K_eV": -0.02}}, "agreement_between_methods": {"the_level_lies": {"in the gap's lower half": "HSE06, DD-r²SCAN, HISS and r²SCAN"}, "the_electron's_capture_is": {"inverted": "HSE06, DD-r²SCAN, HISS and r²SCAN"}, "the_hole's_capture_is": {"not inverted": "HSE06 and r²SCAN", "inverted": "DD-r²SCAN and HISS"}, "range_of_λ_among_the_hybrids_as_percent_of_its_mean": 11}, "atoms_in_HSE06": {"orbital_that_takes_the_carrier": "By Löwdin's projections at x = 0.5 and one k-point, which can make like atoms differ, it has 44% on Si1 (mostly p), 18% on C1 (mostly p), 7% on O2 (mostly p) and 6% on O1 (mostly p), and 0% on the half of the atoms that is furthest from the defect.", "bonds_and_near_distances_that_change_most_Å_from_+1_to_0": ["Si1–C1 3.679 → 2.099", "O2–C1 1.274 → 1.406", "O3–C1 1.279 → 1.407", "O1–C1 1.268 → 1.383", "Si3–O1 1.705 → 1.619", "O2–Si2 1.716 → 1.634"], "shortest_distances_between_a_vacancy's_neighbours_Å": ["Si–C 3.68 → 2.10 (3.06 in the perfect crystal)"], "columns": "atom | place at x = 0, in Å from the defect's middle | move to x = 1, in Å | moments at x = 0 and 1, in μB | Bader charges likewise", "nearest_atoms": ["C1 | 0.70 0.32 -0.81 | -0.86 -0.33 0.66 | 0.02 0.00 | 2.50 1.17", "O1 | 1.53 0.38 0.15 | -0.60 -0.24 0.55 | 0.01 0.00 | -1.43 -1.47", "O2 | 0.02 1.37 -1.04 | -0.30 -0.15 0.22 | 0.01 0.00 | -1.40 -1.42", "O3 | 0.51 -0.72 -1.52 | -0.46 -0.30 0.43 | 0.01 0.00 | -1.41 -1.43", "Si1 | -2.18 -0.09 1.44 | 0.32 0.00 -0.36 | 0.67 0.00 | 2.55 3.15", "O4 | -2.11 1.03 2.61 | 0.37 0.05 -0.42 | 0.08 0.00 | -1.67 -1.67", "Si2 | -1.05 2.08 -2.17 | 0.00 -0.09 0.14 | 0.00 0.00 | 3.35 3.35", "Si3 | 2.65 -0.08 1.36 | -0.28 0.01 0.05 | 0.01 0.00 | 3.35 3.35"]}, "curves_in_HSE06": {"columns": "x | Q in u½Å | the cell's energy in eV above its own minimum, of C_Si–v_O(+1) | of C_Si–v_O(0). Brackets mark a point that the curve leaves out, as one charge's electrons are changing their state there or before it, and a dash one that wasn't obtained.", "points": ["-0.59 | -6.28 | 2.607 | 5.570", "-0.44 | -4.70 | 1.411 | 4.324", "-0.30 | -3.16 | 0.615 | 3.476", "-0.16 | -1.65 | 0.160 | 2.952", "0.00 | 0.00 | 0.000 | 2.594", "0.10 | 1.06 | 0.059 | 2.375", "0.20 | 2.12 | 0.224 | 2.162", "0.30 | 3.17 | 0.468 | 1.934", "0.40 | 4.23 | 0.759 | 1.676", "0.50 | 5.29 | 1.068 | 1.383", "0.60 | 6.35 | 1.383 | 1.057", "0.70 | 7.41 | 1.713 | 0.713", "0.80 | 8.46 | 2.082 | 0.381", "0.90 | 9.52 | 2.523 | 0.115", "1.00 | 10.58 | 3.061 | 0.000", "1.12 | 11.81 | (3.769) | 0.239", "1.18 | 12.47 | – | 0.640", "1.25 | 13.21 | – | 1.454", "1.31 | 13.88 | – | 2.668"]}, "host_crystal": {"primitive_cell_Å": ["4.9192 0.0000 0.0000", "-2.4596 4.2602 0.0000", "0.0000 0.0000 5.4160"], "supercell_matrix": [[-2, 1, 0], [-2, -3, 0], [2, 1, 2]], "nearest_image_Å": 13, "means_over_directions_in_r²SCAN": {"optical_permittivity": 2.4, "static_permittivity": 4.5, "mean_longitudinal_optical_phonon_meV": 124}, "masses_of_one_band_and_valley_in_HSE06": {"electron": {"density_of_states": 0.49, "harmonic_mean": 0.49}, "hole": {"density_of_states": 4.2, "harmonic_mean": 3.0}}}, "notes_on_the_results": {"notes_with_values_in_HSE06_unless_they_name_another_method": ["C_Si–v_O(+1) is never the lowest charge (a negative U), by at least 0.49 eV: +2 and 0 are equal at 3.79 eV from the valence band's edge.", "This C_Si–v_O(0) lies 0.06 eV above the lowest that was found at that charge, and so is metastable. The level between the two charges' lowest states is at 3.29 eV from the valence band's edge.", "In HSE06, DD-r²SCAN, HISS and r²SCAN the level stops moving along the line before it reaches the conduction band. An excited state, which an extended curve may follow, or other motions could still take it there, so this doesn't show that electrons are captured slowly.", "In HSE06, DD-r²SCAN, HISS and r²SCAN an atom moves by over 0.6 Å, so one straight vibration describes the change only roughly.", "A level that involves a strongly relaxed state can depend on the cell. "]}, "run_times": ["HSE06 relaxation and search for lower electronic states in our DFT code, 4 runs (143 atoms): 16 to 31 s each on one H100.", "HSE06 in our DFT code: both charges' relaxations, the points of both curves, and the searches for lower electronic states (143 atoms): 142 s on one H100.", "HSE06 relaxation of the perfect supercell, and band edges in the primitive cell, in our DFT code (144 atoms): 15 s on one H200.", "HSE06 electron–phonon couplings with the band edges in our DFT code (143 atoms): 121 s on one H100.", "DD-r²SCAN in our DFT code: both charges' relaxations, the points of both curves, and the searches for lower electronic states (143 atoms): 226 s on one H100.", "DD-r²SCAN relaxation of the perfect supercell, and band edges in the primitive cell, in our DFT code (144 atoms): 14 s on one H200.", "HISS in our DFT code: both charges' relaxations, the points of both curves, and the searches for lower electronic states (143 atoms): 244 s on one H100.", "HISS relaxation of the perfect supercell, and band edges in the primitive cell, in our DFT code (144 atoms): 24 s on one H200.", "r²SCAN in our DFT code: both charges' relaxations, the points of both curves, and the searches for lower electronic states (143 atoms): 667 s on 32 vCPUs (AMD EPYC 9755).", "r²SCAN relaxation of the perfect supercell, and band edges in the primitive cell, in our DFT code (144 atoms): 10 s on 32 vCPUs (AMD EPYC)."]}